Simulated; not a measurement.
{"formula": "CuMg14FeO16", "space_group": "P4/mmm", "property": "Bader charges", "method": {"name": "r²SCAN+U (U = 2.5 eV on Fe), with Bader's analysis of the density", "program": "our DFT code", "known_error": "In our tests on over 100 crystals, our DFT code's and VASP's mean charges of an element differed by 0.01 e in the median, and by about 0.3 e at most, in perchlorates, where our DFT code's match a calculation with all the electrons."}, "notes": ["Sites are numbered by element in the order of the structure's list, and are given only where an element's atoms differ by 0.05 e or more.", "A Bader charge is not an oxidation state: in a salt it's usually smaller, and in an alloy it also counts how the atoms share the space.", "Our own script averages the atoms' charges, and gives any maximum of the density on a bond between two like atoms of a non-metal or metalloid to those atoms.", "Electrons between the atoms, as in an electride, count as an atom's unless the density has a maximum there.", "The remaining notes are on the crystal's structure and ground state.", "r²SCAN binds monovalent Cu in oxides too weakly against divalent Cu and the metal, by about 0.1 eV for each Cu atom in our test against measurement. So it makes Cu₂O unstable against CuO and Cu, though the real one is stable.", "r²SCAN+U can choose the wrong magnetic order, or give one to a crystal that really has none."], "caution": "The crystal's structure or ground state is in some doubt; see the notes after the results.", "structure": {"cell": {"a": 8.455, "c": 4.193}, "sites": [["Cu", "1a", 0, 0, 0], ["Mg", "2f", 0, 0.5, 0], ["Mg", "4j", 0.247, 0.247, 0], ["Mg", "4m", 0.2491, 0, 0.5], ["Mg", "4o", 0.2478, 0.5, 0.5], ["Fe", "1c", 0.5, 0.5, 0], ["O", "1b", 0, 0, 0.5], ["O", "1d", 0.5, 0.5, 0.5], ["O", "2e", 0, 0.5, 0.5], ["O", "4k", 0.2502, 0.2502, 0.5], ["O", "4l", 0.2586, 0, 0], ["O", "4n", 0.2506, 0.5, 0]], "relaxed_in": "r²SCAN+U (U = 2.5 eV on Fe)", "starting_structure": "a calculated one from the Materials Project"}, "values": {"mean_charges_e": {"Cu": 0.98, "Mg": 1.74, "Fe": 1.58, "O": -1.69}, "charges_of_unlike_sites_e": {"O1": -1.55, "O2": -1.61, "O3": -1.74, "O4": -1.74, "O5": -1.68, "O6": -1.67}, "mean_basin_volumes_Å3": {"Cu": 9.3, "Mg": 4.5, "Fe": 8.3, "O": 13.7}}, "ground_state": {"method": "r²SCAN+U", "program": "our DFT code", "energy_above_hull_meV_per_atom": 39, "magnetic_order": "ferrimagnetic", "kind_of_order_is_decided_in_this_method": false}, "notes_on_the_results": {"notes": ["The remaining notes are on the crystal's structure and ground state.", "The magnetic order is undecided, since the lowest states are too close to rank with confidence.", "The ground state's Fermi level lies about 1.0 eV below a gap of about 1.0 eV, with 1 hole between them for every 32 atoms.", "The crystal comes out as a metal with its U, which suits insulators: a U favours moments, and an order of charges or orbitals that would open a gap can be missed."]}, "run_times": {"this_property": ["Our DFT code, r²SCAN+U single point with Bader charges (32 atoms, 704 k-points, spin-polarised): 2.3 min on 16 vCPUs (AMD EPYC)."]}}